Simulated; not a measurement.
{"formula": "Sr4Te3S", "space_group": "P2/c", "property": "infrared spectrum", "method": {"name": "r²SCAN+rVV10, from the harmonic vibrations at Γ and the Born charges, with the response to a field in r²SCAN", "program": "dft", "known_error": "In our tests of r²SCAN on 200 measured infrared and Raman lines of 41 crystals, half of the frequencies were within 1.6% and nine in ten within 7%, soft ones worst, but no intensity was compared with a measurement."}, "notes": ["By symmetry, the optical modes are 10Ag + 14Bg, seen in Raman spectra alone; and 9Au + 12Bu, seen in infrared spectra alone.", "Only a few kinds of bond are examined in naming a mode's motion, so it may also stretch others.", "The lines are at their harmonic, transverse frequencies. Stability away from Γ wasn't calculated. Intensities are areas, averaged over directions and for a mole of the formula as it's written. A relative one has the largest as 100, and is null where symmetry forbids the line. Brackets give the direction of the field that is absorbed. Only the main shares of the kinetic energy are given.", "The values leave out spin–orbit coupling.", "The remaining notes are on the crystal's structure and ground state.", "The gap in r²SCAN+rVV10 is typically 20 to 30% too narrow, by our tests.", "With spin–orbit coupling a gap in r²SCAN+rVV10 is usually too narrow, so it needn't be nearer the real one than the gap without."], "structure": {"cell": {"a": 7.985, "b": 9.22, "c": 7.958, "beta": 109.52}, "sites": [["Sr", "4g", 0.2563, 0.1359, 0.0113], ["Sr", "4g", 0.2687, 0.3846, 0.4962], ["Te", "2e", 0, 0.1262, 0.25], ["Te", "2e", 0, 0.6234, 0.25], ["Te", "2f", 0.5, 0.8734, 0.25], ["S", "2f", 0.5, 0.3792, 0.25]], "relaxed_in": "r²SCAN+rVV10", "starting_structure": "a calculated one from the Alexandria database"}, "values": {"infrared_active_lines": 21, "strongest_line_cm-1": 160, "its_intensity_km_per_mol": 329, "total_intensity_km_per_mol": 1721, "highest_polar_longitudinal_frequency_cm-1": 214, "lines": [{"frequency_cm-1": 53, "symmetry": "Bg", "relative_intensity": null, "raman_active": true, "kinetic_energy": "Te 58%, Sr 41%"}, {"frequency_cm-1": 54, "symmetry": "Ag", "relative_intensity": null, "raman_active": true, "kinetic_energy": "Te 59%, Sr 40%"}, {"frequency_cm-1": 59, "symmetry": "Bg", "relative_intensity": null, "raman_active": true, "kinetic_energy": "Te 59%, Sr 40%"}, {"frequency_cm-1": 61, "symmetry": "Bu (⊥ b)", "relative_intensity": 0, "raman_active": false, "kinetic_energy": "Te 56%, Sr 43%"}, {"frequency_cm-1": 70, "symmetry": "Bu (⊥ b)", "relative_intensity": 2, "raman_active": false, "kinetic_energy": "Te 58%, Sr 42%"}, {"frequency_cm-1": 70, "symmetry": "Au (∥ b)", "relative_intensity": 2, "raman_active": false, "kinetic_energy": "Te 56%, Sr 44%"}, {"frequency_cm-1": 71, "symmetry": "Bg", "relative_intensity": null, "raman_active": true, "kinetic_energy": "Sr 50%, Te 49%"}, {"frequency_cm-1": 72, "symmetry": "Ag", "relative_intensity": null, "raman_active": true, "kinetic_energy": "Te 59%, Sr 41%"}, {"frequency_cm-1": 78, "symmetry": "Bg", "relative_intensity": null, "raman_active": true, "kinetic_energy": "Sr 56%, Te 44%"}, {"frequency_cm-1": 79, "symmetry": "Bu (⊥ b)", "relative_intensity": 1, "raman_active": false, "kinetic_energy": "Sr 96%"}, {"frequency_cm-1": 80, "symmetry": "Bg", "relative_intensity": null, "raman_active": true, "kinetic_energy": "Sr 51%, Te 49%"}, {"frequency_cm-1": 88, "symmetry": "Ag", "relative_intensity": null, "raman_active": true, "kinetic_energy": "Sr 99%"}, {"frequency_cm-1": 89, "symmetry": "Au (∥ b)", "relative_intensity": 0, "raman_active": false, "kinetic_energy": "Sr 99%"}, {"frequency_cm-1": 94, "symmetry": "Bu (⊥ b)", "relative_intensity": 28, "raman_active": false, "kinetic_energy": "Te 57%, Sr 40%", "motion": "stretches Sr–Te"}, {"frequency_cm-1": 96, "symmetry": "Bu (⊥ b)", "relative_intensity": 25, "raman_active": false, "kinetic_energy": "Te 68%, Sr 30%", "motion": "stretches Sr–Te"}, {"frequency_cm-1": 97, "symmetry": "Au (∥ b)", "relative_intensity": 20, "raman_active": false, "kinetic_energy": "Te 72%, Sr 27%", "motion": "stretches Sr–Te"}, {"frequency_cm-1": 99, "symmetry": "Bg", "relative_intensity": null, "raman_active": true, "kinetic_energy": "Te 90%"}, {"frequency_cm-1": 101, "symmetry": "Ag", "relative_intensity": null, "raman_active": true, "kinetic_energy": "Te 73%, Sr 25%", "motion": "stretches Sr–Te"}, {"frequency_cm-1": 102, "symmetry": "Bg", "relative_intensity": null, "raman_active": true, "kinetic_energy": "Sr 51%, Te 47%", "motion": "stretches Sr–Te"}, {"frequency_cm-1": 103, "symmetry": "Bu (⊥ b)", "relative_intensity": 9, "raman_active": false, "kinetic_energy": "Te 94%"}, {"frequency_cm-1": 109, "symmetry": "Bg", "relative_intensity": null, "raman_active": true, "kinetic_energy": "Te 57%, Sr 43%", "motion": "stretches Sr–Te"}, {"frequency_cm-1": 110, "symmetry": "Au (∥ b)", "relative_intensity": 26, "raman_active": false, "kinetic_energy": "Te 78%, Sr 22%", "motion": "stretches Sr–Te"}, {"frequency_cm-1": 110, "symmetry": "Ag", "relative_intensity": null, "raman_active": true, "kinetic_energy": "Te 58%, Sr 42%", "motion": "stretches Sr–Te"}, {"frequency_cm-1": 113, "symmetry": "Bu (⊥ b)", "relative_intensity": 16, "raman_active": false, "kinetic_energy": "Sr 72%, Te 27%", "motion": "stretches Sr–Te"}, {"frequency_cm-1": 114, "symmetry": "Bg", "relative_intensity": null, "raman_active": true, "kinetic_energy": "Sr 92%", "motion": "stretches Sr–Te"}, {"frequency_cm-1": 115, "symmetry": "Bu (⊥ b)", "relative_intensity": 7, "raman_active": false, "kinetic_energy": "Te 53%, Sr 47%", "motion": "stretches Sr–Te"}, {"frequency_cm-1": 116, "symmetry": "Bg", "relative_intensity": null, "raman_active": true, "kinetic_energy": "Te 56%, Sr 43%", "motion": "stretches Sr–Te"}, {"frequency_cm-1": 121, "symmetry": "Au (∥ b)", "relative_intensity": 1, "raman_active": false, "kinetic_energy": "Sr 99%", "motion": "stretches Sr–Te"}, {"frequency_cm-1": 121, "symmetry": "Ag", "relative_intensity": null, "raman_active": true, "kinetic_energy": "Sr 97%", "motion": "stretches Sr–Te"}, {"frequency_cm-1": 132, "symmetry": "Au (∥ b)", "relative_intensity": 16, "raman_active": false, "kinetic_energy": "Sr 85%"}, {"frequency_cm-1": 137, "symmetry": "Ag", "relative_intensity": null, "raman_active": true, "kinetic_energy": "Sr 84%"}, {"frequency_cm-1": 146, "symmetry": "Au (∥ b)", "relative_intensity": 38, "raman_active": false, "kinetic_energy": "Sr 63%, Te 36%", "motion": "stretches Sr–Te"}, {"frequency_cm-1": 147, "symmetry": "Bu (⊥ b)", "relative_intensity": 57, "raman_active": false, "kinetic_energy": "Sr 59%, Te 41%", "motion": "stretches Sr–Te"}, {"frequency_cm-1": 147, "symmetry": "Ag", "relative_intensity": null, "raman_active": true, "kinetic_energy": "Sr 63%, Te 37%", "motion": "stretches Sr–Te"}, {"frequency_cm-1": 148, "symmetry": "Bg", "relative_intensity": null, "raman_active": true, "kinetic_energy": "Sr 61%, Te 39%", "motion": "stretches Sr–Te"}, {"frequency_cm-1": 148, "symmetry": "Bu (⊥ b)", "relative_intensity": 29, "raman_active": false, "kinetic_energy": "Sr 60%, Te 38%", "motion": "stretches Sr–Te"}, {"frequency_cm-1": 151, "symmetry": "Bg", "relative_intensity": null, "raman_active": true, "kinetic_energy": "Sr 59%, Te 40%", "motion": "stretches Sr–Te"}, {"frequency_cm-1": 159, "symmetry": "Ag", "relative_intensity": null, "raman_active": true, "kinetic_energy": "Sr 91%", "motion": "stretches Sr–Te"}, {"frequency_cm-1": 160, "symmetry": "Au (∥ b)", "relative_intensity": 2, "raman_active": false, "kinetic_energy": "Sr 92%", "motion": "stretches Sr–Te"}, {"frequency_cm-1": 160, "symmetry": "Bu (⊥ b)", "relative_intensity": 100, "raman_active": false, "kinetic_energy": "S 89%", "motion": "stretches Sr–S"}, {"frequency_cm-1": 165, "symmetry": "Bg", "relative_intensity": null, "raman_active": true, "kinetic_energy": "S 96%", "motion": "stretches Sr–S"}, {"frequency_cm-1": 174, "symmetry": "Ag", "relative_intensity": null, "raman_active": true, "kinetic_energy": "S 79%, Sr 17%", "motion": "stretches Sr–S"}, {"frequency_cm-1": 175, "symmetry": "Au (∥ b)", "relative_intensity": 68, "raman_active": false, "kinetic_energy": "S 72%, Sr 24%", "motion": "stretches Sr–S"}, {"frequency_cm-1": 176, "symmetry": "Bu (⊥ b)", "relative_intensity": 72, "raman_active": false, "kinetic_energy": "S 92%", "motion": "stretches Sr–S"}, {"frequency_cm-1": 184, "symmetry": "Bg", "relative_intensity": null, "raman_active": true, "kinetic_energy": "S 97%", "motion": "stretches Sr–S"}]}, "ground_state": {"method": "r²SCAN+rVV10", "program": "dft", "energy_above_hull_meV_per_atom": 38, "magnetic_order": "none"}, "notes_on_the_results": {"notes": ["The Born charges, as means over directions and each element's atoms, are 2.36 for Sr, −2.28 for Te and −2.60 for S."]}, "run_times": {"this_property": ["r²SCAN+rVV10 finite-difference Γ-point phonons with their ground state (16 atoms, 36 k-points): 3.8 min on 16 vCPUs (Intel Xeon).", "r²SCAN DFPT permittivity and Born charges with their ground state (16 atoms, 36 k-points, further k-points of its own for the field's response): 1.9 min on 16 vCPUs (Intel Xeon).", "Together these used 91 vCPU-minutes."]}}